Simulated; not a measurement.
{"formula": "Ba8PtS3I4", "space_group": "R-3m", "property": "electric field gradients and quadrupole couplings", "method": {"name": "r²SCAN+rVV10", "program": "dft", "known_error": "In our tests on 74 crystals, none a known magnet or with a U, 83 quadrupole couplings lay typically 10% from the measured ones, but small ones can be far off, and in four salts with nearly degenerate d orbitals Fe's Mössbauer splittings were mostly 1.6 to 3 times too large."}, "notes": ["The gradients are for atoms at rest. Vzz is the tensor's principal value of largest size. A coupling is the size of eQVzz/h, for the isotope's tabulated quadrupole moment Q (Stone, IAEA, INDC(NDS)-0833, 2021). A site's number counts its element's sites in the structure's order.", "Spin–orbit coupling is left out, which can move the gradients at and beside Pt and I. In our tests it moved some heavy elements' by next to nothing, and Bi's in Bi₂Se₃ by over half.", "The gradients are those of the magnetic state, whose order, uneven filling of the orbitals or slight distortion can give a site a gradient or an asymmetry that the structure's symmetry forbids. Where it makes a site's atoms differ, the largest is given. An NQR line leaves out the hyperfine field of that order, which would split it."], "caution": "Some of these results are doubtful; see the notes after them.", "structure": {"cell": {"a": 9.256, "c": 24.388}, "sites": [["Ba", "6c", 0, 0, 0.2647], ["Ba", "18h", 0.164, 0.836, 0.0682], ["Pt", "3a", 0, 0, 0], ["S", "9e", 0.5, 0, 0], ["I", "3b", 0, 0, 0.5], ["I", "9d", 0.5, 0, 0.5]], "relaxed_in": "r²SCAN+rVV10", "starting_structure": "a calculated one from the Alexandria database"}, "values": {"sites": {"Ba1": {"Vzz_1e21_V_per_m2": 1.25, "asymmetry": 0.0, "isotope": "137Ba", "quadrupole_coupling_size_MHz": 7.15, "highest_NQR_line_MHz": 3.57}, "Ba2": {"Vzz_1e21_V_per_m2": 0.92, "asymmetry": 0.59, "isotope": "137Ba", "quadrupole_coupling_size_MHz": 5.24, "highest_NQR_line_MHz": 2.77}, "Pt": {"Vzz_1e21_V_per_m2": null}, "S": {"Vzz_1e21_V_per_m2": -1.25, "asymmetry": 0.31, "isotope": "33S", "quadrupole_coupling_size_MHz": 2.11, "highest_NQR_line_MHz": 1.07}, "I1": {"Vzz_1e21_V_per_m2": 3.88, "asymmetry": 0.0, "Vzz_axis": "along c", "isotope": "127I", "quadrupole_coupling_size_MHz": 64.5, "highest_NQR_line_MHz": 19.3}, "I2": {"Vzz_1e21_V_per_m2": 3.99, "asymmetry": 0.24, "Vzz_axis": "at 68° to its shortest bond (to Ba)", "isotope": "127I", "quadrupole_coupling_size_MHz": 66.4, "highest_NQR_line_MHz": 19.7}}}, "ground_state": {"method": "r²SCAN+rVV10", "program": "dft", "energy_above_hull_meV_per_atom": 17, "magnetic_order": "antiferromagnetic"}, "notes_on_the_results": {"notes": ["In 10²¹ V/m², Vzz comes out as −0.16 (asymmetry 0.00) at Pt. That isn't given as a value, since it's what is left of large parts that cancel, on which our codes have disagreed.", "By Löwdin's projections, I1's p orbital along the axis of Vzz holds 1.74 electrons, and the two across it 1.78 each on average; I2's p orbital along the axis of Vzz holds 1.74 electrons, and the two across it 1.77 each on average. These counts move charge from anions to cations, so they compare only between sites with like neighbours, and to about 0.03 electron. In our tests an imbalance of under 0.2 electron followed the gradient poorly.", "At Ba1, Ba2 and S, a coarser mesh of k-points may change the gradient by up to a quarter, or by 0.04 × 10²¹ V/m² where it is small.", "The remaining notes are on the crystal's structure and ground state.", "Each spin is spread over several atoms or lies between them. The spin density's absolute value adds up to 2.71 μB per formula unit, and the moments within atomic spheres, without their signs, to 0.59. The state that counts as parallel spins has a net moment of 2.44 μB per formula unit. DFT often gives a metal weak moments that the real one lacks, so this one's may not be real."]}, "run_times": {"this_property": ["r²SCAN+rVV10 single point with electric field gradients, 2 runs (32 atoms, spin-polarised): 86 s (49 k-points) and 5.3 min (108 k-points) on 16 vCPUs (Intel Xeon).", "r²SCAN+rVV10 single point (32 atoms, 81 k-points, spin-polarised): 2.4 min on 16 vCPUs (Intel Xeon).", "Together these used 2.4 vCPU-hours."]}}